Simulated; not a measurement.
{"formula": "C16H26Cl2N2O16", "space_group": "P-1", "property": "orbital make-up of the electronic states", "method": {"name": "r²SCAN+rVV10, with Löwdin's projections of the states", "program": "our DFT code", "known_error": "In our tests on 61 crystals, our DFT code and VASP agreed within 0.05 eV on a centre and 1 point on a share nine times in ten, but another choice of orbitals often changes a share by 10 to 60% of itself, and typically moves a centre by 0.1 eV, or by 0.3 for an early metal's d and 0.7 for a metal's p."}, "notes": ["Our DFT code projects the states on free atoms' orbitals, made orthogonal by Löwdin's method, and our own script averages over energy, so counts and shares are approximate.", "A shell's centre is the mean energy of the middle 80% of its filled states, over all its element's atoms, and its marks are the means around their 10% and 90% points. Its count includes its share of the bonds, so a formally empty shell has one too.", "Energies are from the valence-band top, and states are counted down to −12 eV. A shell may have gaps between its marks, so its centre is a mean and needn't be a level. Weight in a distant band can pull a mark far out, and the centre too.", "The shares of the highest filled and the lowest empty state are means over any states that are degenerate with them. Those within 0.3 eV can differ, since a flatter band nearby can outweigh that state.", "The rest of the states lies in shells that aren't named, such as most elements' outer s, or in no orbital, as between the atoms.", "The remaining notes are on the crystal's structure and ground state.", "In a crystal of molecules, the gap in r²SCAN+rVV10 was typically 35 to 45% narrower than by G₀W₀ in our tests."], "caution": "Some of these results are doubtful; see the notes after them.", "structure": {"cell": {"a": 7.844, "b": 8.118, "c": 10.314, "alpha": 97.02, "beta": 116.37, "gamma": 104.99}, "sites": [["C", "2i", -0.0055, 0.4216, 0.1966], ["C", "2i", 0.0424, 0.5038, 0.5828], ["C", "2i", 0.231, 0.0729, 0.3848], ["C", "2i", 0.2417, 0.9204, 0.4442], ["C", "2i", 0.2516, 0.0657, 0.2542], ["C", "2i", 0.2718, 0.784, 0.377], ["C", "2i", 0.2966, 0.6267, 0.4318], ["C", "2i", 0.2839, 0.9257, 0.1959], ["H", "2i", 0.0694, 0.4783, 0.8427], ["H", "2i", 0.0697, 0.3825, 0.605], ["H", "2i", 0.1263, 0.706, 0.8449], ["H", "2i", 0.1049, 0.4146, 0.1614], ["H", "2i", 0.1435, 0.3627, 0.397], ["H", "2i", 0.184, 0.6156, 0.6532], ["H", "2i", 0.2118, 1.0259, 0.6052], ["H", "2i", 0.2448, 0.1726, 0.2011], ["H", "2i", 0.3066, 0.9121, 0.0997], ["H", "2i", 0.3638, 0.6581, 0.5535], ["H", "2i", 0.3937, 0.5795, 0.3988], ["H", "2i", 0.4141, 0.4022, 0.7273], ["H", "2i", 0.4217, 0.427, 0.1544], ["O", "2i", 0.2085, 0.2676, 0.9627], ["O", "2i", 0.262, 1.0046, 0.8911], ["O", "2i", 0.2236, 0.2021, 0.7387], ["O", "2i", 0.2246, 0.9151, 0.5667], ["O", "2i", 0.2092, 0.1984, 0.4526], ["O", "2i", 0.2944, 0.7883, 0.2539], ["O", "2i", 0.5222, 0.2852, 0.9761], ["O", "2i", 0.4991, 0.5192, 0.7378], ["N", "2i", 0.1006, 0.4709, 0.3644], ["Cl", "2i", 0.3064, 0.189, 0.8944]], "relaxed_in": "r²SCAN+rVV10", "starting_structure": "a measured one from the Crystallography Open Database"}, "values": {"filled_shells": {"C 2p": {"electrons_per_atom": 2.6, "centre_eV": -5.59, "lower_mark_eV": -9.6, "upper_mark_eV": -1.8}, "H 1s": {"electrons_per_atom": 0.6, "centre_eV": -6.01, "lower_mark_eV": -9.9, "upper_mark_eV": -3.6}, "O 2p": {"electrons_per_atom": 4.6, "centre_eV": -4.03, "lower_mark_eV": -8.5, "upper_mark_eV": -1.2}, "N 2p": {"electrons_per_atom": 3.0, "centre_eV": -6.93, "lower_mark_eV": -10.5, "upper_mark_eV": -3.5}, "Cl 3p": {"electrons_per_atom": 1.4, "centre_eV": -8.19, "lower_mark_eV": -8.6, "upper_mark_eV": -6.3}}, "shares_within_0.3_eV_of_the_valence_band_top_percent": {"C 2p": 50, "O 2p": 46, "N 2p": 1, "H 1s": 1, "the rest": 2}, "shares_within_0.3_eV_of_the_conduction_band_bottom_percent": {"C 2p": 63, "O 2p": 29, "H 1s": 2, "N 2p": 1, "the rest": 5}, "shares_of_the_highest_filled_state_percent": {"C 2p": 49, "O 2p": 47, "N 2p": 2, "H 1s": 1, "the rest": 2}, "shares_of_the_lowest_empty_state_percent": {"C 2p": 63, "O 2p": 28, "H 1s": 2, "N 2p": 2, "the rest": 5}}, "ground_state": {"method": "r²SCAN+rVV10", "program": "our DFT code", "energy_above_hull_meV_per_atom": 465, "magnetic_order": "none"}, "notes_on_the_results": {"notes": ["What a shell has below the lowest energy that is counted, as in the 2s bands of N, O and F, is left out, so its count can be short. That limit may run through a band here, so the marks and centres of N 2p may depend on it.", "The remaining notes are on the crystal's structure and ground state.", "The crystal's relaxation moved far from the starting structure."]}, "run_times": {"this_property": ["Our DFT code, r²SCAN+rVV10 single point with density of states (62 atoms, 48 k-points, 448-point k-mesh for the density of states): 3.9 min on 16 vCPUs (Intel Xeon)."]}}